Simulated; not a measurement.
{"formula": "HfCoPtZn", "space_group": "F-43m", "property": "relaxed structure and formation energy", "method": {"name": "r²SCAN", "program": "dft", "known_error": "On magnetic metals in our tests, it missed measured formation enthalpies by 0.08 eV per atom and volumes by 2% on average. Its competing phases and elements may have used any of our builds. Put on one zero, their energies agreed within 0.13 meV per atom in nine of ten, but about one magnetic run in fifty ended in another state."}, "notes": ["A learned potential took the relaxation's first steps, and DFT finished it. No distortion of lower symmetry was looked for, except any that an order of spins or orbitals brings, so the crystal may be unstable against one.", "The values with spin–orbit coupling rest on a further run, with no atom moved and the spins started along c. All the others leave it out.", "The hull is built from a list of measured and predicted phases of these elements, in the same method. Most of those were relaxed by a learned potential and then loosely by DFT, which in a few left the potential's cell as it was.", "In our tests the cohesive energies of 22 transition metals missed by 0.4 eV per atom on average, and a compound carries its elements' errors in proportion.", "The states at the Fermi level are averaged over about 0.1 eV.", "Our list of phases has no other structure of this formula, so none was compared.", "r²SCAN puts the magnetic metals Cr, Fe and Co too low in energy beside many of their compounds, so one that has been made can seem unstable, most of all where that element is among its competing phases. In our tests, the formation energies of CoSb, Co₂P, Zr₂Co, HfCo₂, FeGe, FeSi and Cr₃Si lay about 0.1 to 0.2 eV per atom above measured ones, but those of Pt's alloys with Cr or Fe (CrPt₃, FePt, FePt₃ and Fe₃Pt) lay about as far below.", "r²SCAN can give a metal moments that are too large, or that the real one lacks, and can choose the wrong order."], "caution": "Some of these results are doubtful; see the notes after them.", "values": {"formation_energy_eV_per_atom": -0.654, "energy_above_hull_meV_per_atom": 27, "cohesive_energy_eV_per_atom": 5.21, "band_gap_eV": 0.0, "states_at_fermi_level_per_eV_per_atom": 0.28, "unenhanced_sommerfeld_coefficient_mJ_per_K2_per_mol_of_atoms": 0.65, "density_g_per_cm3": 13.68, "volume_Å3_per_atom": 15.11, "magnetic_order": "antiferromagnetic", "kind_of_order_is_decided_in_this_method": true, "net_moment_μB_per_formula_unit": 0.0, "formation_energy_with_spin_orbit_eV_per_atom": -0.653, "band_gap_with_spin_orbit_eV": 0.0, "states_at_fermi_level_with_spin_orbit_per_eV_per_atom": 0.28, "dimensions_of_bonding": 3, "is_polar": false, "nearest_neighbours_Å": {"Co–Zn": 2.7, "Hf–Co": 2.7, "Hf–Pt": 2.7}, "neighbours": {"Hf": "4 Co at 2.70 Å, 4 Pt at 2.70 Å and 6 Zn at 3.11 Å", "Co": "4 Zn at 2.70 Å, 4 Hf at 2.70 Å and 6 Pt at 3.11 Å", "Pt": "4 Hf at 2.70 Å, 4 Zn at 2.70 Å and 6 Co at 3.11 Å", "Zn": "4 Co at 2.70 Å, 4 Pt at 2.70 Å and 6 Hf at 3.11 Å"}, "lowest_mixture_of_other_formulas": [{"formula": "HfPtZn", "space_group": "Cmcm", "share_of_atoms": 0.75, "formation_energy_eV_per_atom": -0.908, "structure_is_by_analogy": true}, {"formula": "Co", "share_of_atoms": 0.25}], "energy_above_that_mixture_meV_per_atom": 27}, "structure": {"cell": {"a": 6.23}, "sites": [["Hf", "4a", 0, 0, 0], ["Co", "4c", 0.25, 0.25, 0.25], ["Pt", "4d", 0.75, 0.75, 0.75], ["Zn", "4b", 0.5, 0.5, 0.5]], "relaxed_in": "r²SCAN", "before_relaxation": {"source": "a calculated one from the Alexandria database", "space_group": "I-4m2", "cell": {"a": 4.105, "c": 7.143}, "sites": [["Hf", "2a", 0, 0, 0], ["Co", "2c", 0, 0.5, 0.25], ["Pt", "2d", 0, 0.5, 0.75], ["Zn", "2b", 0, 0, 0.5]]}}, "notes_on_the_results": {"notes": ["The crystal's relaxation moved far from the starting structure.", "The crystal's relaxation began in space group I-4m2 with 4 atoms in the primitive cell, and ended within 0.03 Å of the higher symmetry of space group F-43m.", "The formation energy is relative to hcp Hf, ferromagnetic fcc Co (lower in r²SCAN than its usual form), fcc Pt and hcp Zn.", "Its electrons could fill whole bands, but these overlap the next by at least 1.27 eV."]}, "run_times": {"relaxation_and_ground_state": ["The learned potential PET-OMat, first guess at the structure, which DFT may not use (4 atoms): 9 s on 4 vCPUs (Intel Xeon).", "r²SCAN single point, 13 runs: from 5 s (4 atoms, 576 k-points, light settings) to 32 s (8 atoms, 300 k-points, spin-polarised, light settings) on 4 vCPUs (AMD EPYC), summing to 3.5 min.", "r²SCAN single point, 4 runs (spin-polarised): from 21 s (16 atoms, 144 k-points, light settings) to 44 s (8 atoms, 1,944 k-points) on 16 vCPUs (AMD EPYC), summing to 2.0 min.", "r²SCAN relaxation, 3 runs (4 atoms, spin-polarised): from 15 s (9×9×9 k-mesh, 4 steps) to 34 s (9×9×9 k-mesh, 5 steps) on 4 vCPUs (AMD EPYC), summing to 73 s.", "r²SCAN relaxation, 9 runs (spin-polarised): from 13 s (8 atoms, 294 k-points, 4 steps) to 52 s (4 atoms, 3,888 k-points, 5 steps) on 16 vCPUs (AMD EPYC), summing to 4.2 min.", "r²SCAN single point with band energies (8 atoms, 1,944 k-points, bands at 186 k-points, spin-polarised): 54 s on 16 vCPUs (AMD EPYC).", "r²SCAN single point with density of states (8 atoms, 245 k-points, 1,960-point k-mesh for the density of states, spin-polarised): 18 s on 16 vCPUs (AMD EPYC).", "r²SCAN+SOC single point with density of states (8 atoms, 245 k-points, 1,960-point k-mesh for the density of states): 62 s on 16 vCPUs (AMD EPYC).", "Together these used 2.6 vCPU-hours."]}}